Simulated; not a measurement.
{"material": "amorphous Hf₀.₉Al₀.₁O₁.₆₇N₀.₁₉ on GaN", "family": "amorphous insulators on GaN and silicon carbide", "design": {"channel": "GaN", "host": "Hf", "guest": "Al", "share": 0.1, "nitrogen": 0.1}, "what": "one cell of amorphous Hf₀.₉Al₀.₁O₁.₆₇N₀.₁₉", "formula": "Al4Hf32N6O61", "method": "Quenched from the melt with the learned potential PET-MAD, which also gave the vibrations, and relaxed with its cell in r²SCAN (our DFT code). The gap with vibrations is from one snapshot, so its difference from the gap at rest is noisy. A gap is at Γ. It passes over one filled level for every 20 anions, and up to as many empty ones that are spread over fewer than ten atoms. The optical permittivity is from r²SCAN in VASP.", "check_against_measurements": {"summary": "Barriers for holes were compared with 18 photoemission values from three groups, mostly of simple oxides on GaN. A change of insulator within one group's values was 0.63 eV off, against 1.03 eV for predicting no change, but among the metal oxides alone it was hardly better than predicting no change. Barriers for electrons failed the same check (1.6 eV off, no better than no change), and oxynitrides, the interface's own dipole and the other properties are unchecked.", "properties": {"barrier for holes": {"bar": "missed, with an error in a change of 0.63 eV, where 0.5 was allowed and predicting no change gives 1.03", "least_change_taken_as_resolved": "0.65 eV"}}, "failed": {"barrier for electrons": "an error in a change of 1.63 eV, against a bar of 0.50 and 1.60 for predicting no change"}}, "known_limit": "Against 12 measured cases on GaN and SiC, ten of this method's conduction edges were within about 0.8 eV, as often high as low. MgO's was about 3 eV too low, and that of an oxide of Al and Ti 1.5 eV too high. So a change in the barrier for electrons between insulators was no better than predicting none.", "caveats": ["By our own rule, a cell is partly crystallised if its cations' strongest Bragg peak is over half a perfect crystal's. Glassy ones have 0.15 to 0.4 of it, and some lie between.", "The hybrid's gaps of these glasses can miss those of real films by about 2 eV either way. Silica's is 9.9 eV against a measured 8.9 (Afanas'ev and Stesmans, 2000), and MgO's barriers on GaN are 2.3 eV for holes and 0.1 for electrons, against a measured 1.2 and 2.8 (Supardan and colleagues, 2019)."], "quench_ps": 13.8, "partly_crystallised": false, "density_g_cm3": 8.38, "optical_permittivity_zz": 4.12, "gap_ev": {"r2scan": 4.04, "hse06": 4.965, "dielectric_dependent_pbe0": 5.658, "dielectric_dependent_pbe0_with_vibrations": 5.466}, "cations": {"Al": {"anions_around": 4.25, "median_bond_angstrom": 1.819}, "Hf": {"anions_around": 6.0, "median_bond_angstrom": 2.109}}, "largest_force_left_ev_angstrom": 0.019, "structure_from_learned_potential": {"lattice_angstrom": [[11.1, 0.0, 0.0], [0.0, 11.1, 0.0], [0.0, 0.0, 11.1]], "sites_fractional": [["Al", 0.2002, 0.1653, 0.213], ["Hf", 0.9348, 0.1699, 0.0108], ["O", 0.1481, 0.1549, 0.3661], ["O", 0.7122, 0.9277, 0.4158], ["O", 0.0724, 0.108, 0.1149], ["O", 0.645, 0.3515, 0.1515], ["O", 0.2286, 0.3301, 0.5227], ["Hf", 0.8403, 0.9572, 0.5563], ["O", 0.7268, 0.6732, 0.4574], ["N", 0.7993, 0.0696, 0.9181], ["Al", 0.3417, 0.9176, 0.2902], ["O", 0.5503, 0.5379, 0.8848], ["Hf", 0.8111, 0.6532, 0.6158], ["O", 0.4163, 0.5755, 0.0637], ["Hf", 0.5188, 0.2044, 0.1682], ["Hf", 0.1282, 0.4295, 0.8583], ["Hf", 0.4588, 0.7353, 0.1536], ["Hf", 0.1764, 0.9881, 0.0212], ["O", 0.8041, 0.8117, 0.7228], ["O", 0.5296, 0.8387, 0.5607], ["Hf", 0.6142, 0.8303, 0.7212], ["O", 0.1769, 0.548, 0.157], ["Hf", 0.7951, 0.707, 0.1259], ["O", 0.1203, 0.7366, 0.3805], ["O", 0.0044, 0.5256, 0.9626], ["Hf", 0.6159, 0.2972, 0.4833], ["O", 0.8871, 0.8119, 0.2647], ["O", 0.2658, 0.0108, 0.1844], ["O", 0.4956, 0.1218, 0.8106], ["N", 0.6243, 0.6551, 0.1783], ["O", 0.422, 0.8053, 0.9964], ["Al", 0.6823, 0.9939, 0.0136], ["O", 0.4601, 0.3293, 0.0374], ["Hf", 0.9619, 0.6791, 0.38], ["O", 0.9701, 0.0064, 0.6833], ["Hf", 0.4427, 0.9803, 0.924], ["Hf", 0.2853, 0.1472, 0.4919], ["O", 0.0878, 0.5022, 0.3618], ["O", 0.4376, 0.2462, 0.5088], ["O", 0.8861, 0.7812, 0.9749], ["N", 0.9783, 0.2936, 0.8645], ["Hf", 0.0534, 0.1853, 0.7227], ["Hf", 0.0728, 0.4319, 0.5369], ["N", 0.001, 0.2629, 0.5695], ["O", 0.4514, 0.3542, 0.7446], ["O", 0.125, 0.8248, 0.0619], ["Hf", 0.1594, 0.9156, 0.7158], ["O", 0.3718, 0.4851, 0.2853], ["O", 0.9056, 0.0628, 0.4154], ["O", 0.6347, 0.1839, 0.3165], ["O", 0.434, 0.6903, 0.4157], ["O", 0.7296, 0.8927, 0.1251], ["Hf", 0.067, 0.7031, 0.9544], ["O", 0.3131, 0.1144, 0.971], ["Hf", 0.5935, 0.5009, 0.0606], ["Hf", 0.7821, 0.2885, 0.2504], ["O", 0.9378, 0.5614, 0.5261], ["O", 0.7019, 0.0074, 0.6695], ["O", 0.9126, 0.7988, 0.5237], ["Hf", 0.5924, 0.7786, 0.4026], ["O", 0.238, 0.8101, 0.6072], ["O", 0.3405, 0.9973, 0.423], ["Hf", 0.8944, 0.9171, 0.8476], ["O", 0.0404, 0.039, 0.8961], ["O", 0.3519, 0.2335, 0.2287], ["O", 0.8056, 0.5076, 0.746], ["O", 0.263, 0.9281, 0.8588], ["O", 0.0429, 0.8045, 0.8049], ["Hf", 0.6708, 0.1607, 0.7798], ["Hf", 0.3715, 0.4198, 0.5878], ["Hf", 0.3933, 0.6424, 0.8802], ["O", 0.6914, 0.332, 0.8785], ["O", 0.5009, 0.8773, 0.2667], ["O", 0.8269, 0.121, 0.1667], ["O", 0.9116, 0.5899, 0.2149], ["O", 0.2132, 0.6273, 0.885], ["N", 0.5416, 0.0624, 0.0601], ["O", 0.1125, 0.4893, 0.698], ["O", 0.8888, 0.3406, 0.0884], ["O", 0.1561, 0.3155, 0.1523], ["O", 0.4425, 0.7849, 0.7688], ["Hf", 0.6188, 0.4532, 0.7296], ["Hf", 0.2515, 0.6146, 0.3358], ["Al", 0.0011, 0.1939, 0.4193], ["Hf", 0.0293, 0.4428, 0.1961], ["O", 0.1961, 0.0798, 0.6384], ["O", 0.3867, 0.5704, 0.7087], ["O", 0.5472, 0.456, 0.5499], ["O", 0.2735, 0.5646, 0.5149], ["N", 0.6844, 0.2753, 0.6461], ["O", 0.2818, 0.4127, 0.9456], ["Hf", 0.3703, 0.2636, 0.8788], ["Hf", 0.3804, 0.7114, 0.591], ["O", 0.7625, 0.5553, 0.0126], ["O", 0.3027, 0.7669, 0.2393], ["Hf", 0.3121, 0.4142, 0.1369], ["O", 0.6181, 0.909, 0.8873], ["Hf", 0.8458, 0.4279, 0.907], ["Hf", 0.8083, 0.9715, 0.2719], ["O", 0.2076, 0.2687, 0.7846], ["O", 0.7434, 0.381, 0.3934], ["O", 0.6368, 0.6504, 0.6851], ["O", 0.96, 0.3031, 0.3098]]}, "structure_after_r2scan": {"lattice_angstrom": [[11.294, -0.133, -0.127], [-0.133, 10.711, 0.036], [-0.127, 0.036, 11.272]], "sites_fractional": [["Al", 0.2052, 0.1661, 0.2143], ["Hf", 0.9446, 0.1645, 0.0105], ["O", 0.1512, 0.1603, 0.365], ["O", 0.7063, 0.9258, 0.4333], ["O", 0.086, 0.1071, 0.1128], ["O", 0.646, 0.3428, 0.1521], ["O", 0.2333, 0.3254, 0.5443], ["Hf", 0.8393, 0.9626, 0.556], ["O", 0.716, 0.6685, 0.4692], ["N", 0.7999, 0.0704, 0.9202], ["Al", 0.346, 0.9139, 0.2932], ["O", 0.5444, 0.5426, 0.8848], ["Hf", 0.8169, 0.6516, 0.6132], ["O", 0.4229, 0.5755, 0.0712], ["Hf", 0.5189, 0.1931, 0.1563], ["Hf", 0.1314, 0.4338, 0.8638], ["Hf", 0.4768, 0.7444, 0.1489], ["Hf", 0.1845, 0.9877, 0.0233], ["O", 0.8042, 0.8151, 0.7136], ["O", 0.5216, 0.8441, 0.5687], ["Hf", 0.616, 0.8291, 0.7208], ["O", 0.1847, 0.5536, 0.1587], ["Hf", 0.7951, 0.708, 0.1294], ["O", 0.1252, 0.7518, 0.3666], ["O", 0.0088, 0.5211, 0.9754], ["Hf", 0.6142, 0.2991, 0.4968], ["O", 0.865, 0.8147, 0.2757], ["O", 0.2744, 0.0103, 0.187], ["O", 0.4925, 0.1199, 0.7974], ["N", 0.6281, 0.6456, 0.1757], ["O", 0.4219, 0.8009, 0.9915], ["Al", 0.6809, 0.9897, 0.007], ["O", 0.4627, 0.3296, 0.0337], ["Hf", 0.9681, 0.6905, 0.376], ["O", 0.9681, 0.0164, 0.688], ["Hf", 0.4383, 0.9726, 0.9038], ["Hf", 0.2817, 0.1428, 0.4951], ["O", 0.0897, 0.5068, 0.3578], ["O", 0.4381, 0.2435, 0.4995], ["O", 0.8866, 0.7856, 0.98], ["N", 0.9792, 0.2924, 0.8638], ["Hf", 0.0528, 0.1958, 0.7133], ["Hf", 0.0853, 0.4482, 0.5373], ["N", 0.0062, 0.2713, 0.5593], ["O", 0.4489, 0.3565, 0.737], ["O", 0.1306, 0.8205, 0.0667], ["Hf", 0.1458, 0.9154, 0.7214], ["O", 0.364, 0.4787, 0.2978], ["O", 0.8973, 0.0684, 0.4136], ["O", 0.6533, 0.1349, 0.2764], ["O", 0.421, 0.6906, 0.4308], ["O", 0.7151, 0.8886, 0.1239], ["Hf", 0.0624, 0.705, 0.9569], ["O", 0.3215, 0.1107, 0.9652], ["Hf", 0.5973, 0.4949, 0.0549], ["Hf", 0.7869, 0.275, 0.2395], ["O", 0.9425, 0.566, 0.5199], ["O", 0.7043, 0.012, 0.673], ["O", 0.9159, 0.803, 0.5227], ["Hf", 0.5836, 0.7766, 0.4193], ["O", 0.2189, 0.8107, 0.6126], ["O", 0.3336, 0.9866, 0.428], ["Hf", 0.89, 0.9172, 0.8482], ["O", 0.0384, 0.0276, 0.9053], ["O", 0.3574, 0.2343, 0.2206], ["O", 0.8098, 0.5114, 0.75], ["O", 0.2556, 0.9218, 0.8577], ["O", 0.0297, 0.7969, 0.8034], ["Hf", 0.6687, 0.1581, 0.7857], ["Hf", 0.377, 0.4272, 0.5804], ["Hf", 0.385, 0.6359, 0.8855], ["O", 0.6869, 0.3372, 0.8837], ["O", 0.5077, 0.8797, 0.2791], ["O", 0.8503, 0.1093, 0.1657], ["O", 0.919, 0.5954, 0.2133], ["O", 0.2053, 0.6333, 0.8847], ["N", 0.5415, 0.0593, 0.0401], ["O", 0.0961, 0.4902, 0.7068], ["O", 0.8889, 0.3372, 0.0837], ["O", 0.161, 0.3192, 0.1485], ["O", 0.4391, 0.793, 0.7704], ["Hf", 0.6192, 0.4587, 0.7362], ["Hf", 0.251, 0.6184, 0.3333], ["Al", 0.0026, 0.1982, 0.4122], ["Hf", 0.0333, 0.447, 0.1902], ["O", 0.1921, 0.0814, 0.64], ["O", 0.3789, 0.5752, 0.7066], ["O", 0.5549, 0.461, 0.5521], ["O", 0.2566, 0.5643, 0.5182], ["N", 0.6837, 0.2819, 0.6563], ["O", 0.2961, 0.4301, 0.9373], ["Hf", 0.3717, 0.2689, 0.8751], ["Hf", 0.3656, 0.7258, 0.5988], ["O", 0.7645, 0.5539, 0.0123], ["O", 0.3206, 0.7612, 0.2321], ["Hf", 0.3185, 0.4187, 0.1402], ["O", 0.6203, 0.902, 0.8837], ["Hf", 0.8487, 0.4267, 0.9078], ["Hf", 0.7772, 0.9806, 0.2742], ["O", 0.2059, 0.2704, 0.7966], ["O", 0.7399, 0.3463, 0.3902], ["O", 0.6406, 0.6482, 0.69], ["O", 0.9609, 0.3058, 0.3002]]}, "run_times": ["r²SCAN and HSE06 on the channel's crystal in our DFT code (4 atoms): 11 s on 16 vCPUs (Intel Xeon).", "melt, quench and vibrations of the glass with PET-MAD, 6 runs (103 atoms): 1,560 to 2,195 s each on 4 vCPUs (AMD EPYC).", "r²SCAN relaxation of the glass in our DFT code, 6 runs (103 atoms): 261 to 811 s each on 16 vCPUs (Intel Xeon).", "levels of the glass in our DFT code, once with HSE06 and twice with dielectric-dependent PBE0, 6 runs (103 atoms): 676 to 2,539 s each on 16 vCPUs (Intel Xeon).", "melt and quench of the insulator on the channel with PET-MAD, 10 runs (285 atoms): 1,154 to 3,133 s each on 16 vCPUs (AMD EPYC).", "r²SCAN relaxation of the stack in our DFT code, 10 runs (375 atoms): 382 to 754 s each on 16 vCPUs (Intel Xeon)."]}